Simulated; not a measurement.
{"material": "amorphous SiO₂/largely crystalline HfO₂ with an oxide layer of 75% Pb and 25% Sm", "family": "dipole layers between amorphous silica and largely crystalline hafnia", "design": {"dopant": "Pb", "codopant": "Sm", "share": 25}, "added_cations_1e14_per_cm2": {"Pb": 5.44, "Sm": 1.81}, "method": "Learned potentials made this structure. NEP89 quenched the two films, and PET-MAD relaxed them, and then, with every mass set to 25 u, melted the middle of the stack at 5000 K, held it at 3200 K for 4.5 ps, cooled it to 1400 K in 9 ps and then to 100 K, and relaxed it. r²SCAN in our DFT code at 500 eV (PAW, Γ point, dipole correction) then relaxed it for up to 12 steps, towards 0.12 eV/Å. Atoms tagged 0 stayed where the potentials put them, and those tagged 2 moved as one body. The undoped stacks' and crystalline oxides' values were calculated beforehand in our DFT code, with the same PAW files. A threshold shift is the vacuum step of a blank, which is the same stack with a layer of HfO₂, less this stack's. The learned potential is poor for open 4f shells, so it melted Y in place of Sm, and only the DFT relaxation tells the two apart. There Sm is trivalent, with its 4f electrons held in the core, so their levels are left out of the gap.", "check_against_measurements": "This method missed its check: for six elements, differences between mean shifts were 0.32 V off, where 0.25 was allowed and predicting no change gives 0.44. That supports a large change's direction, and not its size. The other quantities are unchecked. No measured shift was compared for Pb. No measured shift was compared for Sm.", "limits": "There is no silicon channel, gate metal or fixed charge, and the layer was put at the interface by hand. The potentials have no explicit long-range electrostatics. PET-MAD's energies favour large dipoles more than r²SCAN's do, so it probably exaggerates differences between layers. The slab's free faces can set its gap. The melt's height is fixed by an assumed volume for each oxide, which the added thickness mostly repeats.", "note": "This is one small glass. Its step scatters from glass to glass by 0.6 to 1.2 V, depending on the layer, so only the mean of many is a prediction. A state's shares are as our DFT code divides it among the atoms, and another division would give other shares.", "caution": "Some of these results are doubtful; see the notes after them.", "zero_of_the_shifts": "The blank only adds HfO₂ to HfO₂, which should shift nothing, yet its vacuum step lies 0.26 ± 0.05 V from that of the stack with no layer, for an unknown cause. So the zero of these shifts is unsure by about that much, and those from the blank were mostly more negative than the measured ones.", "threshold_shift_of_all_cells_V": {"mean": -0.701, "standard_error": 0.072, "cells": 126, "mean_from_the_stack_with_no_layer": -0.436}, "r2SCAN": {"vacuum_step_hafnia_less_silica_eV": -1.298, "slab_gap_eV": 3.376, "highest_filled_state_shares": {"O": 0.84, "Si": 0.02, "Hf": 0.01, "Sm": 0.01, "Pb": 0.13}, "lowest_empty_state_shares": {"O": 0.38, "Si": 0.01, "Hf": 0.03, "Sm": 0.01, "Pb": 0.58}, "threshold_shift_V": 0.531, "largest_force_left_eV_per_angstrom": 0.056, "dopants": {"Pb": {"effective_coordination_number": 3.56, "oxygen_bond_angstrom": 2.36, "share_of_its_oxygens_on_Si": 0.67, "share_of_its_oxygens_on_Hf": 0.48}, "Sm": {"effective_coordination_number": 5.1, "oxygen_bond_angstrom": 2.287, "share_of_its_oxygens_on_Si": 0.82, "share_of_its_oxygens_on_Hf": 0.27}}, "Si_O_Si_bridges": 38, "oxygens_on_one_Si": 20, "O_O_bonds": 0}, "structure_from_the_learned_potentials": {"cell_angstrom": [10.5, 10.5, 30.0], "elements": "O Si Si O O Si Si O O Si O O O O O O Si Si O O O O O Si O O O O O Si O O Si Si Si O O O O O Si O Si O O Si O Si O O O O O O Si Si Si O Si O Si O O O O O Si Si Si O O O O O Hf O O O O O Hf O Hf O Hf O O O O Hf O O O O O Hf O Hf Hf O Hf O O Hf Hf O O O O Hf O O Hf O O Hf Hf O Hf Hf O Hf Hf O O O Hf O O O O Hf O Hf O O Hf Hf O O O O O O O Sm Pb Pb O O O Sm O Pb Pb O O O Pb Pb O", "tags": "10001001011011011111001100001111101001110010110010011001110010110010011122221221212122121122222112222121121211221221121211111121211221122211111111111111111111111", "positions_angstrom": [[0.089, 8.263, 16.777], [0.858, 0.258, 6.806], [0.683, 7.931, 6.458], [0.767, 7.976, 8.088], [7.716, 4.868, 13.731], [5.648, 7.048, 6.712], [1.409, 3.101, 6.871], [2.082, 8.327, 12.231], [6.904, 7.275, 5.66], [2.544, 2.038, 12.647], [8.27, 8.417, 15.196], [8.52, 2.298, 8.333], [1.701, 2.54, 11.27], [8.654, 9.88, 18.553], [2.857, 6.079, 8.178], [6.331, 0.093, 12.405], [0.642, 7.906, 11.536], [6.982, 3.571, 14.34], [9.553, 5.642, 11.968], [2.634, 3.069, 13.913], [10.346, 3.455, 6.613], [1.143, 9.414, 5.924], [1.194, 6.728, 10.488], [5.371, 1.301, 13.058], [4.306, 6.373, 6.056], [8.108, 4.556, 7.112], [7.948, 8.412, 7.745], [8.141, 2.042, 5.86], [4.818, 1.011, 14.542], [7.75, 2.685, 9.723], [1.765, 0.697, 13.048], [9.691, 1.548, 16.984], [3.225, 8.429, 11.054], [8.178, 8.204, 6.124], [6.067, 9.284, 11.38], [1.36, 10.481, 8.329], [1.685, 6.778, 5.93], [2.801, 4.578, 10.229], [6.376, 9.388, 9.774], [2.43, 9.061, 9.822], [8.206, 0.493, 6.414], [6.148, 6.028, 7.861], [8.719, 1.367, 15.72], [6.993, 0.261, 7.509], [1.094, 6.78, 18.723], [9.322, 7.535, 16.111], [1.627, 2.932, 8.458], [8.802, 3.104, 6.937], [10.441, 9.02, 10.464], [5.395, 8.51, 7.442], [6.852, 3.969, 9.363], [8.74, 3.378, 10.878], [3.764, 6.98, 10.536], [9.749, 0.4, 6.928], [2.838, 5.842, 6.584], [1.611, 3.51, 9.98], [9.388, 4.874, 10.563], [4.473, 9.219, 11.618], [6.639, 9.308, 8.177], [1.596, 1.596, 6.238], [9.63, 4.71, 20.042], [2.412, 4.269, 6.298], [8.354, 7.497, 17.466], [7.194, 1.396, 10.407], [9.667, 7.594, 5.934], [8.064, 9.692, 5.419], [2.613, 6.113, 9.796], [0.899, 9.18, 9.179], [7.376, 5.182, 8.429], [8.526, 5.772, 9.47], [7.409, 0.495, 16.124], [0.263, 4.396, 9.889], [4.529, 6.489, 22.77], [4.198, 8.239, 24.581], [3.05, 9.989, 24.155], [7.007, 4.739, 24.534], [5.881, 4.717, 20.932], [9.452, 8.242, 24.578], [7.05, 9.993, 22.575], [8.218, 2.906, 15.263], [0.386, 1.24, 23.048], [3.64, 6.658, 18.827], [5.643, 4.739, 23.056], [0.669, 9.987, 18.951], [3.053, 2.989, 24.152], [1.755, 4.745, 24.531], [8.403, 4.695, 21.135], [7.056, 6.483, 22.573], [3.709, 4.596, 17.23], [7.497, 10.041, 20.427], [4.526, 2.989, 22.762], [4.524, 9.992, 22.77], [9.777, 6.493, 22.765], [1.754, 1.24, 24.521], [9.451, 4.745, 24.581], [2.022, 9.928, 20.455], [6.175, 6.397, 18.927], [8.306, 6.49, 24.158], [5.641, 1.242, 23.06], [9.449, 1.235, 24.576], [8.304, 2.99, 24.163], [5.995, 1.316, 20.806], [1.801, 2.993, 22.568], [2.187, 2.869, 20.44], [4.634, 4.781, 19.15], [7.056, 2.99, 22.577], [6.159, 10.018, 18.908], [9.777, 2.994, 22.773], [1.196, 2.554, 18.792], [10.139, 1.33, 18.954], [9.77, 9.99, 22.76], [7.01, 8.239, 24.527], [10.032, 8.191, 18.921], [1.801, 9.987, 22.568], [1.805, 6.489, 22.568], [7.296, 3.006, 20.462], [7.39, 6.524, 20.532], [4.195, 1.244, 24.58], [4.814, 8.254, 19.201], [3.053, 6.488, 24.156], [0.559, 4.694, 20.799], [4.611, 1.058, 19.168], [2.131, 6.619, 20.442], [3.081, 4.828, 20.538], [9.181, 6.102, 19.346], [0.678, 1.229, 20.934], [0.392, 4.744, 23.054], [9.154, 3.426, 19.163], [1.757, 8.242, 24.525], [9.445, 0.817, 14.378], [0.66, 8.195, 20.863], [8.304, 9.989, 24.157], [7.007, 1.244, 24.536], [7.283, 9.295, 17.096], [5.991, 8.23, 20.88], [4.197, 4.735, 24.575], [0.39, 8.243, 23.05], [5.639, 8.241, 23.056], [6.375, 3.47, 18.703], [4.294, 1.312, 17.166], [4.11, 1.738, 12.135], [8.511, 1.287, 20.34], [8.502, 8.261, 20.467], [3.282, 8.25, 20.733], [5.403, 8.551, 17.05], [8.253, 7.061, 13.274], [10.045, 4.358, 13.927], [3.885, 9.988, 16.036], [3.217, 1.056, 20.69], [6.521, 2.495, 13.205], [9.637, 6.195, 15.255], [3.955, 2.967, 15.737], [5.846, 3.954, 15.398], [7.536, 4.763, 17.278], [2.42, 6.441, 16.92], [3.524, 9.828, 18.845], [6.962, 8.132, 12.006], [10.146, 8.056, 12.787], [0.702, 9.845, 14.345], [8.646, 0.757, 11.949], [3.921, 2.91, 19.321]]}, "structure_after_r2SCAN": {"cell_angstrom": [10.5, 10.5, 30.0], "elements": "O Si Si O O Si Si O O Si O O O O O O Si Si O O O O O Si O O O O O Si O O Si Si Si O O O O O Si O Si O O Si O Si O O O O O O Si Si Si O Si O Si O O O O O Si Si Si O O O O O Hf O O O O O Hf O Hf O Hf O O O O Hf O O O O O Hf O Hf Hf O Hf O O Hf Hf O O O O Hf O O Hf O O Hf Hf O Hf Hf O Hf Hf O O O Hf O O O O Hf O Hf O O Hf Hf O O O O O O O Sm Pb Pb O O O Sm O Pb Pb O O O Pb Pb O", "tags": "10001001011011011111001100001111101001110010110010011001110010110010011122221221212122121122222112222121121211221221121211111121211221122211111111111111111111111", "positions_angstrom": [[-0.011, 7.88, 16.605], [0.858, 0.258, 6.806], [0.683, 7.931, 6.458], [0.767, 7.976, 8.088], [7.622, 4.532, 13.545], [5.648, 7.048, 6.712], [1.409, 3.101, 6.871], [1.983, 8.174, 12.246], [6.904, 7.275, 5.66], [2.402, 1.739, 12.475], [8.192, 8.126, 15.06], [8.52, 2.298, 8.333], [1.607, 2.416, 11.168], [8.513, 9.48, 18.34], [2.857, 6.079, 8.178], [6.334, -0.107, 12.289], [0.55, 7.819, 11.49], [6.83, 3.298, 14.204], [9.614, 5.514, 11.945], [2.468, 2.709, 13.777], [10.346, 3.455, 6.613], [1.143, 9.414, 5.924], [1.127, 6.679, 10.423], [5.245, 1.018, 12.891], [4.306, 6.373, 6.056], [8.108, 4.556, 7.112], [7.948, 8.412, 7.745], [8.141, 2.042, 5.86], [4.685, 0.594, 14.334], [7.725, 2.667, 9.718], [1.538, 0.417, 12.755], [9.568, 1.074, 16.704], [3.133, 8.352, 11.091], [8.178, 8.204, 6.124], [5.967, 9.105, 11.316], [1.36, 10.481, 8.329], [1.685, 6.778, 5.93], [2.754, 4.538, 10.26], [6.341, 9.356, 9.753], [2.389, 9.059, 9.873], [8.206, 0.493, 6.414], [6.148, 6.028, 7.861], [8.52, 1.011, 15.489], [6.993, 0.261, 7.509], [0.915, 6.288, 18.485], [9.218, 7.177, 15.941], [1.627, 2.932, 8.458], [8.802, 3.104, 6.937], [10.397, 8.976, 10.425], [5.395, 8.51, 7.442], [6.852, 3.969, 9.363], [8.741, 3.328, 10.854], [3.695, 6.929, 10.547], [9.749, 0.4, 6.928], [2.838, 5.842, 6.584], [1.577, 3.47, 9.963], [9.387, 4.809, 10.519], [4.389, 9.132, 11.646], [6.639, 9.308, 8.177], [1.596, 1.596, 6.238], [9.457, 4.221, 19.799], [2.412, 4.269, 6.298], [8.226, 7.101, 17.27], [7.123, 1.387, 10.374], [9.667, 7.594, 5.934], [8.064, 9.692, 5.419], [2.564, 6.061, 9.784], [0.899, 9.18, 9.179], [7.376, 5.182, 8.429], [8.523, 5.762, 9.479], [7.229, 0.124, 15.921], [0.242, 4.362, 9.813], [4.357, 6.002, 22.514], [4.027, 7.751, 24.325], [2.878, 9.502, 23.9], [6.836, 4.252, 24.279], [5.72, 4.251, 20.683], [9.28, 7.755, 24.323], [6.878, 9.505, 22.32], [8.026, 2.562, 15.119], [0.215, 0.752, 22.793], [3.472, 6.21, 18.605], [5.471, 4.251, 22.801], [0.514, 9.521, 18.727], [2.881, 2.501, 23.897], [1.584, 4.257, 24.276], [8.241, 4.207, 20.9], [6.884, 5.996, 22.318], [3.473, 4.189, 17.07], [7.342, 9.584, 20.202], [4.354, 2.502, 22.506], [4.353, 9.505, 22.515], [9.606, 6.005, 22.51], [1.582, 0.752, 24.266], [9.279, 4.257, 24.326], [1.873, 9.455, 20.212], [6.021, 5.918, 18.661], [8.134, 6.002, 23.903], [5.469, 0.754, 22.804], [9.277, 0.748, 24.321], [8.133, 2.503, 23.908], [5.836, 0.84, 20.563], [1.629, 2.506, 22.313], [2.019, 2.387, 20.179], [4.458, 4.31, 18.917], [6.885, 2.502, 22.321], [6.006, 9.543, 18.689], [9.605, 2.506, 22.517], [1.043, 2.06, 18.527], [9.964, 0.851, 18.712], [9.599, 9.502, 22.504], [6.838, 7.752, 24.271], [9.888, 7.741, 18.716], [1.629, 9.499, 22.312], [1.633, 6.002, 22.313], [7.129, 2.533, 20.209], [7.221, 6.043, 20.287], [4.024, 0.756, 24.325], [4.65, 7.785, 18.961], [2.881, 6.001, 23.901], [0.387, 4.212, 20.548], [4.448, 0.572, 18.944], [1.97, 6.141, 20.197], [2.912, 4.348, 20.291], [8.997, 5.612, 19.103], [0.514, 0.76, 20.677], [0.22, 4.256, 22.798], [8.993, 2.934, 18.924], [1.586, 7.754, 24.27], [9.202, 0.532, 14.088], [0.495, 7.711, 20.614], [8.132, 9.501, 23.902], [6.835, 0.756, 24.28], [7.15, 8.915, 16.885], [5.823, 7.73, 20.632], [4.026, 4.248, 24.32], [0.219, 7.756, 22.795], [5.467, 7.753, 22.801], [6.219, 3.023, 18.458], [4.189, 0.782, 16.949], [3.969, 1.435, 11.972], [8.353, 0.823, 20.125], [8.328, 7.791, 20.209], [3.12, 7.777, 20.51], [5.29, 8.113, 16.793], [8.09, 6.788, 13.14], [9.918, 4.008, 13.756], [3.777, 9.506, 15.758], [3.056, 0.583, 20.458], [6.269, 2.288, 13.079], [9.514, 5.848, 15.081], [3.818, 2.562, 15.592], [5.722, 3.732, 15.277], [7.408, 4.43, 17.101], [2.231, 6.025, 16.679], [3.355, 9.345, 18.612], [6.741, 7.836, 11.837], [10.003, 7.982, 12.698], [0.545, 9.675, 14.241], [8.653, 0.46, 11.706], [3.76, 2.427, 19.061]]}, "notes_on_the_results": {"known_limit": "Where our DFT code holds a lanthanide's 4f shell in the core, it uses pslibrary's PAW files with an added f projector. That projector was set by agreement with VASP, so a repeat in VASP isn't wholly independent. "}, "run_times": ["melt and quench of 2 cells with the learned potential PET-MAD, 64 runs (161 atoms): 2,015 to 6,331 s each on 4 vCPUs (AMD EPYC, Intel Xeon).", "r²SCAN relaxation in our DFT code, 127 runs (161 atoms): 126 to 974 s each on 16 vCPUs (AMD EPYC, Intel Xeon).", "HSE06 single point in our DFT code, 4 runs (161 atoms): 677 to 1,255 s each on 16 vCPUs (AMD EPYC, Intel Xeon)."]}